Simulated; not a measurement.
{"formula": "HfB2", "space_group": "P6/mmm", "property": "the elastic constants, and the bulk, shear and Young's moduli", "method": {"name": "small strains, starting from the crystal as relaxed in revTPSS", "program": "VASP 6.6.1", "run_in": "revTPSS", "as_run": ["VASP strained the relaxed crystal, in revTPSS."], "in_general": "The cell is strained slightly along each independent direction, its atoms are relaxed, and the elastic constants are read from the stresses, in the ground state's own method and magnetic order. The moduli are Hill's means for a dense polycrystal at 0 K. They say how a perfect crystal gives at first, and nothing of when it yields or breaks. Our DFT code, VASP or ABINIT gives the forces and stresses, and our own scripts fit the constants to them. Outside our DFT code they also relax the atoms, and they correct VASP's stress for its cutoff."}, "notes": ["VASP strained the relaxed crystal, in revTPSS."], "structure": {"cell": {"a": 3.13, "c": 3.452}, "sites": [["Hf", "1a", 0, 0, 0], ["B", "2d", "1/3", "2/3", 0.5]], "relaxed_in": "revTPSS", "starting_structure": "a measured one from the Crystallography Open Database"}, "values": {"bulk_modulus_in_GPa": 267, "shear_modulus_in_GPa": 261, "Young's_modulus_in_GPa": 591}, "notes_on_the_results": {"notes": ["Elastic constants in GPa (atoms relaxed under strains of about 2%, x along a and y in the plane of a and b): C₁₁ = 629, C₁₂ = 65.2, C₁₃ = 135, C₃₃ = 481, C₄₄ = 287.", "A polycrystal, by Hill's mean: bulk modulus 267 GPa, shear modulus 261 GPa, Young's modulus 591 GPa, Poisson's ratio 0.13."]}, "run_times": {"this_calculation": ["The learned potential PET-OMat, finite-difference Hessian to precondition DFT's relaxation, 4 runs (3 atoms): 1 to 10 s each on 4 vCPUs (AMD EPYC), summing to 21 s.", "VASP, revTPSS relaxation in a fixed cell for the elastic constants, 4 runs (3 atoms, 12,096 k-points): from 39 s (1 step) to 7.7 min (2 steps) on 16 vCPUs, summing to 14 min.", "Together these used 3.8 vCPU-hours."]}}